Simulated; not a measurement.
{"formula": "Na3BaSr2As2P", "space_group": "Amm2", "property": "spin–orbit splittings at the band edges", "method": {"name": "r²SCAN with spin–orbit coupling", "program": "dft", "known_error": "In our tests on 11 semiconductors with no atom heavier than tellurium, r²SCAN's split-off energies were typically 5% under the measured ones (in Carrier and Wei, arXiv:cond-mat/0403409), while its gaps are usually too narrow, and its spin splittings have had only one test against measurement (Sakano et al., arXiv:1205.3005)."}, "notes": ["The bands, and so the gap, were made self-consistent with spin–orbit coupling, with no atom moved.", "The remaining notes are on the crystal's structure and ground state.", "The gap in r²SCAN+rVV10 is typically 20 to 30% too narrow, by our tests."], "caution": "Some of these results are doubtful; see the notes after them.", "structure": {"cell": {"a": 4.604, "b": 13.689, "c": 7.775}, "sites": [["Na", "2a", 0, 0, 0], ["Na", "4d", 0, 0.1199, 0.3557], ["Ba", "2b", 0.5, 0, 0.6521], ["Sr", "4e", 0.5, 0.2046, 0.0351], ["As", "4d", 0, 0.1716, 0.7412], ["P", "2b", 0.5, 0, 0.2296]], "relaxed_in": "r²SCAN+rVV10", "starting_structure": "a calculated one from the Open Quantum Materials Database"}, "values": {"r²SCAN_gap_without_the_coupling_eV": 1.6, "r²SCAN_gap_with_the_coupling_eV": 1.58, "valence_top_at": "Γ", "conduction_bottom_at": "Γ", "valence_spin_splitting_meV": 0, "valence_spin_splitting_coefficient_α_eV_Å": 0.11, "conduction_spin_splitting_meV": 0, "conduction_spin_splitting_coefficient_α_eV_Å": "under 0.05"}, "ground_state": {"method": "r²SCAN+rVV10", "program": "dft", "energy_above_hull_meV_per_atom": 7, "magnetic_order": "none"}, "notes_on_the_results": {"notes": ["Without the coupling, the valence edge at Γ has three levels within 327 meV. With it, the second pair of levels there lies 266 meV lower than the first, and the third 408 meV lower. The closest fit to one threefold level has a split-off energy of 176 meV. That doesn't count as a value, since levels so far apart may be unrelated, and fit by chance.", "Without the coupling, the conduction edge isn't a threefold level that lies clear of the other bands, so it gets no split-off energy.", "Spins at the valence edge: the band's two branches lie within 1 meV of each other. Near Γ they part by 2αk, with a linear coefficient α of 0.11 eV Å along [1 0 0] and next to nothing across it. The spins keep mostly to one axis, along [0 1 0]. Their component along it makes up 96% of their squared length, with each direction of k weighted by its splitting squared. Rashba's pattern makes up 70% of the spins' squared length, with the same weights.", "Spins at the conduction edge: the band's two branches lie within 1 meV of each other. Near Γ they have no splitting that is linear in k, or one with a coefficient under 0.05 eV Å. The fit gives about 0.015, which is too small to be resolved here."]}, "run_times": {"this_property": ["r²SCAN single point, 2 runs (9 atoms): 14 s (45 k-points) and 28 s (150 k-points) on 4 vCPUs (Intel Xeon).", "r²SCAN single point with band energies, 2 runs (9 atoms, 45 k-points): 14 s (bands at 4 k-points) and 36 s (bands at 63 k-points) on 4 vCPUs (Intel Xeon).", "r²SCAN+SOC single point with band energies (9 atoms, 45 k-points, with a search for the band edges over many further k-points): 54 s on 16 vCPUs (Intel Xeon).", "Together these used 21 vCPU-minutes."]}}